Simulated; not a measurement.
{"series": "Core levels after adsorption of the carboxylic acids, RCOOH, on Si(100)-(2×1), with one OH and one H on each dimer, and every OH on the same side of the row", "what_changes": "the group R", "about": "These values are gathered from the members' own records, and the series may have further members that aren't given here. A pair of members is compared in the methods that have both. The methods disagree on it if two put it in opposite orders, each by more than any stated margin, and it's otherwise too close to tell if one is within that margin. Signs are counted likewise. A percentage is null where the mean size is within the margin. Agreement between methods doesn't show that they're right.", "quantities": [{"quantity": "O 1s binding energy from the clean face's vacuum level, in eV", "methods_and_checks": ["Plane-wave PAW DFT in VASP 6.6.1, as the difference of total energies with and without a core hole, corrected on a surface for the hole's periodic images. Each functional takes the same structure, which r²SCAN+rVV10 in our DFT code relaxed, mostly from a learned potential's proposal. Each element's binding energies are tied to one measured line, so the functionals' agreement on their size shows little, and it's their changes between members that test them. The runs have a frozen core, and on our test molecules r²SCAN's 2p shifts of Al, Si, P and S were on average 6 to 7% larger than all-electron PySCF's, by up to 0.6 eV, and some metals' were off by as large a share or more. A small shift whose initial- and final-state parts nearly cancel can be off by a larger one. A member with unlike atoms of an element gives the sort that its note names. Unless the quantity names an element, that atom can be of another element from one member to the next, as the one that binds comes first. Outside metals each face has its own zero, its vacuum level, so a change of binding energy between faces includes that of their potentials, and spectra wouldn't show it as it stands. Members can differ in their site and coverage, and their own records have the known errors."], "members": [{"member": "HCOOH", "note": "1s of O in HCOOH (which has no bond to the surface), bonded to C; its own record has a doubt. Its energy was slow to settle, probably as electrons drifted into a level that the hole pulls down, so every functional's value may include some or all of that transfer.", "r²SCAN": 536.93, "HSE06": 536.94, "PBEsol": 536.95}, {"member": "AcOH", "note": "1s of O in AcOH (which has no bond to the surface), bonded to C", "r²SCAN": 536.64, "HSE06": 536.63, "PBEsol": 536.65}, {"member": "EtCOOH", "note": "1s of O in EtCOOH (which has no bond to the surface), bonded to C", "r²SCAN": 536.59, "HSE06": 536.57, "PBEsol": 536.61}, {"member": "CF3COOH", "note": "1s of O in CF3COOH (which has no bond to the surface), bonded to C; its own record has a doubt. Its energy was slow to settle, probably as electrons drifted into a level that the hole pulls down, so every functional's value may include some or all of that transfer. Its values, but for PBEsol's, are from a second start, which stops sooner, with less transfer of electrons, and where a transfer is real the first may be the better.", "HSE06": 537.42, "PBEsol": 537.36}]}, {"quantity": "shift of the named atom's line from the free molecule's, in eV", "methods_and_checks": ["Plane-wave PAW DFT in VASP 6.6.1, as the difference of total energies with and without a core hole, corrected on a surface for the hole's periodic images. Each functional takes the same structure, which r²SCAN+rVV10 in our DFT code relaxed, mostly from a learned potential's proposal. Each element's binding energies are tied to one measured line, so the functionals' agreement on their size shows little, and it's their changes between members that test them. The runs have a frozen core, and on our test molecules r²SCAN's 2p shifts of Al, Si, P and S were on average 6 to 7% larger than all-electron PySCF's, by up to 0.6 eV, and some metals' were off by as large a share or more. A small shift whose initial- and final-state parts nearly cancel can be off by a larger one. A member with unlike atoms of an element gives the sort that its note names. Unless the quantity names an element, that atom can be of another element from one member to the next, as the one that binds comes first. Outside metals each face has its own zero, its vacuum level, so a change of binding energy between faces includes that of their potentials, and spectra wouldn't show it as it stands. Members can differ in their site and coverage, and their own records have the known errors."], "members": [{"member": "HCOOH", "note": "1s of O in HCOOH (which has no bond to the surface), bonded to C; counted from free HCOOH's O bonded to C; its own record has a doubt. Its energy was slow to settle, probably as electrons drifted into a level that the hole pulls down, so every functional's value may include some or all of that transfer.", "r²SCAN": -1.95, "HSE06": -1.93, "PBEsol": -2.01}, {"member": "AcOH", "note": "1s of O in AcOH (which has no bond to the surface), bonded to C; counted from free AcOH's O bonded to C", "r²SCAN": -1.55, "HSE06": -1.57, "PBEsol": -1.61}, {"member": "EtCOOH", "note": "1s of O in EtCOOH (which has no bond to the surface), bonded to C; counted from free EtCOOH's O bonded to C", "r²SCAN": -1.47, "HSE06": -1.49, "PBEsol": -1.52}, {"member": "CF3COOH", "note": "1s of F in CF3COOH (which has no bond to the surface), bonded to C; counted from free CF3COOH's F bonded to C", "r²SCAN": -1.43, "HSE06": -1.41, "PBEsol": -1.46}], "agreement": {"margin": 0.1, "all methods": {"on_each_member's_sign": {"agree": 4, "disagree": 0}, "on_each_pair's_order": {"agree": 4, "disagree": 0, "too_close_to_tell": 2}}, "HSE06 against r²SCAN": {"on_each_member's_sign": {"agree": 4, "disagree": 0}, "on_each_pair's_order": {"agree": 4, "disagree": 0, "too_close_to_tell": 2}, "mean_difference": 0.0, "mean_absolute_difference_as_percent_of_the_mean_size": 1.3, "mean_absolute_difference_in_changes_between_members_as_percent_of_their_mean_size": 9.8}, "PBEsol against r²SCAN": {"on_each_member's_sign": {"agree": 4, "disagree": 0}, "on_each_pair's_order": {"agree": 4, "disagree": 0, "too_close_to_tell": 2}, "mean_difference": -0.05, "mean_absolute_difference_as_percent_of_the_mean_size": 3.1, "mean_absolute_difference_in_changes_between_members_as_percent_of_their_mean_size": 6.1}}}, {"quantity": "C 1s binding energy from the clean face's vacuum level, in eV", "methods_and_checks": ["Plane-wave PAW DFT in VASP 6.6.1, as the difference of total energies with and without a core hole, corrected on a surface for the hole's periodic images. Each functional takes the same structure, which r²SCAN+rVV10 in our DFT code relaxed, mostly from a learned potential's proposal. Each element's binding energies are tied to one measured line, so the functionals' agreement on their size shows little, and it's their changes between members that test them. The runs have a frozen core, and on our test molecules r²SCAN's 2p shifts of Al, Si, P and S were on average 6 to 7% larger than all-electron PySCF's, by up to 0.6 eV, and some metals' were off by as large a share or more. A small shift whose initial- and final-state parts nearly cancel can be off by a larger one. A member with unlike atoms of an element gives the sort that its note names. Unless the quantity names an element, that atom can be of another element from one member to the next, as the one that binds comes first. Outside metals each face has its own zero, its vacuum level, so a change of binding energy between faces includes that of their potentials, and spectra wouldn't show it as it stands. Members can differ in their site and coverage, and their own records have the known errors."], "members": [{"member": "HCOOH", "note": "1s of C in HCOOH (which has no bond to the surface), bonded to H and 2 O; its own record has a doubt. Its energy was slow to settle, probably as electrons drifted into a level that the hole pulls down, so every functional's value may include some or all of that transfer.", "r²SCAN": 292.78, "HSE06": 293.24, "PBEsol": 292.62}, {"member": "AcOH", "note": "1s of C in AcOH (which has no bond to the surface), bonded to 2 O and C; its own record has a doubt. Its energy was slow to settle, probably as electrons drifted into a level that the hole pulls down, so every functional's value may include some or all of that transfer.", "r²SCAN": 292.92, "HSE06": 293.26, "PBEsol": 292.83}, {"member": "EtCOOH", "note": "1s of C in EtCOOH (which has no bond to the surface), bonded to 2 O and C; its own record has a doubt. Its energy was slow to settle, probably as electrons drifted into a level that the hole pulls down, so every functional's value may include some or all of that transfer. Its values, but for PBEsol's, are from a second start, which stops sooner, with less transfer of electrons, and where a transfer is real the first may be the better.", "HSE06": 293.71, "PBEsol": 293.34}, {"member": "CF3COOH", "note": "1s of C in CF3COOH (which has no bond to the surface), bonded to 2 O and C; its own record has a doubt. Its energy was slow to settle, probably as electrons drifted into a level that the hole pulls down, so every functional's value may include some or all of that transfer.", "r²SCAN": 293.08, "HSE06": 293.62, "PBEsol": 292.98}]}]}